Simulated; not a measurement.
{"formula": "HfTe2", "space_group": "P-3m1", "property": "relaxed structure and ground state", "method": {"name": "optB88-vdW", "program": "VASP 6.6.1", "in_general": "The crystal is relaxed with density functional theory in VASP, a plane-wave PAW code, using optB88-vdW, a nonlocal van der Waals functional, with spin. DFT starts from a learned potential's guess (PET-MAD or PET-OMat) where that lies near the starting structure, and from the starting structure too where the guess goes far. A few collinear magnetic orders are tried wherever a moment survives, and the relaxation keeps the starting symmetry unless such an order lowers it. All this is at 0 K, for perfectly ordered crystals, without zero-point energy, spin–orbit coupling or a Hubbard U. VASP gives the energies, forces and stresses, and our own optimiser moves the atoms and the cell, with the stress corrected for the finite cutoff."}, "values": {"volume_Å3_per_atom": 30.95, "density_g_per_cm3": 7.76, "formation_energy_eV_per_atom": -0.835, "band_gap_eV": 0.0, "magnetic_order": "none"}, "structure": {"cell": {"a": 3.982, "c": 6.763}, "sites": [["Hf", "1a", 0, 0, 0], ["Te", "2d", "1/3", "2/3", 0.261]], "relaxed_in": "optB88-vdW", "starting_structure": "a calculated one from the Materials Project", "before_relaxation": {"space_group": "P-3m1", "cell": {"a": 3.992, "c": 7.032}, "sites": [["Hf", "1a", 0, 0, 0], ["Te", "2d", "1/3", "2/3", 0.2473]]}}, "notes_on_the_results": {"notes": ["Relaxed HfTe₂: space group P-3m1, 3 atoms in the primitive cell, 30.95 Å³ per atom, 7.76 g/cm³", "Neighbours: Hf has 6 Te at 2.90 Å [HfTe₆ octahedron, angles 87 to 93°]. Te has 3 Hf at 2.90 Å. The shortest Hf–Hf distance is 3.98 Å.", "The strongest bonds, judged by their lengths, form layers, and the shortest contact between those is Te–Te at 3.97 Å.", "Formation energy: −0.835 eV per atom, from hcp Hf (space group P6_3/mmc) and trigonal Te (space group P3_121).", "Magnetism: no moments. No lower state came from starting with parallel spins.", "Band gap (optB88-vdW): none, as the valence and conduction bands overlap, by at least 0.46 eV. The density of states at the Fermi level, averaged over about 0.1 eV, is 0.24 per eV per atom."]}, "run_times": {"this_calculation": ["VASP, optB88-vdW single point, 3 runs (3 atoms, light settings): from 23 s (288 k-points) to 36 s (288 k-points, spin-polarised) on 16 vCPUs, summing to 87 s.", "The learned potential PET-OMat, finite-difference Hessian to precondition DFT's relaxation, 2 runs (3 atoms): 9 to 11 s each on 4 vCPUs (AMD EPYC).", "VASP, optB88-vdW relaxation, 2 runs (3 atoms): 1.9 min (243 k-points, 6 steps) and 3.4 min (1,536 k-points, 3 steps) on 16 vCPUs.", "VASP, optB88-vdW single point with band energies (3 atoms, 576 k-points, bands at 640 k-points): 1.7 min on 16 vCPUs (Intel Xeon).", "Together these used 2.3 vCPU-hours."]}}